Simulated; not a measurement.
{"material": "amorphous SiO₂/largely crystalline HfO₂ with an oxide layer of 75% Ge and 25% Ca", "family": "dipole layers between amorphous silica and largely crystalline hafnia", "design": {"dopant": "Ge", "codopant": "Ca", "share": 25}, "added_cations_1e14_per_cm2": {"Ca": 1.81, "Ge": 5.44}, "method": "Learned potentials made this structure. NEP89 quenched the two films, and PET-MAD relaxed them, and then, with every mass set to 25 u, melted the middle of the stack at 5000 K, held it at 3200 K for 4.5 ps, cooled it to 1400 K in 9 ps and then to 100 K, and relaxed it. r²SCAN at 500 eV (PAW, Γ point, dipole correction) then relaxed it for up to 12 steps, towards 0.12 eV/Å. Atoms tagged 0 stayed where the potentials put them, and those tagged 2 moved as one body. The undoped stacks' and crystalline oxides' values were calculated beforehand in the DFT code, with the same PAW files. A threshold shift is the vacuum step of a blank, which is the same stack with a layer of HfO₂, less this stack's.", "check_against_measurements": "This method missed its check: for six elements, differences between mean shifts were 0.32 V off, where 0.25 was allowed and predicting no change gives 0.44. That supports a large change's direction, and not its size. The other quantities are unchecked. No measured shift was compared for Ca. No measured shift was compared for Ge.", "limits": "There is no silicon channel, gate metal or fixed charge, and the layer was put at the interface by hand. The potentials have no explicit long-range electrostatics. PET-MAD's energies favour large dipoles more than r²SCAN's do, so it probably exaggerates differences between layers. The slab's free faces can set its gap. The melt's height is fixed by an assumed volume for each oxide, which the added thickness mostly repeats.", "note": "This is one small glass. Its step scatters from glass to glass by 0.6 to 1.2 V, depending on the layer, so only the mean of many is a prediction. A state's shares are as the DFT code divides it among the atoms, and another division would give other shares.", "zero_of_the_shifts": "The blank only adds HfO₂ to HfO₂, which should shift nothing, yet its vacuum step lies 0.26 ± 0.05 V from that of the stack with no layer, for an unknown cause. So the zero of these shifts is unsure by about that much, and those from the blank were mostly more negative than the measured ones. This layer's mean shift is negative from the blank and positive from the stack with no layer, so the calculation doesn't show which way it moves a threshold.", "threshold_shift_of_all_cells_V": {"mean": -0.26, "standard_error": 0.087, "cells": 128, "mean_from_the_stack_with_no_layer": 0.005}, "r2SCAN": {"vacuum_step_hafnia_less_silica_eV": 0.005, "slab_gap_eV": 3.638, "highest_filled_state_shares": {"O": 0.95, "Si": 0.0, "Hf": 0.05, "Ge": 0.0, "Ca": 0.0}, "lowest_empty_state_shares": {"O": 0.61, "Si": 0.07, "Hf": 0.03, "Ge": 0.28, "Ca": 0.01}, "threshold_shift_V": -1.782, "largest_force_left_eV_per_angstrom": 0.08, "dopants": {"Ca": {"effective_coordination_number": 4.58, "oxygen_bond_angstrom": 2.314, "share_of_its_oxygens_on_Si": 0.64, "share_of_its_oxygens_on_Hf": 0.27}, "Ge": {"effective_coordination_number": 3.95, "oxygen_bond_angstrom": 1.746, "share_of_its_oxygens_on_Si": 0.48, "share_of_its_oxygens_on_Hf": 0.33}}, "Si_O_Si_bridges": 38, "oxygens_on_one_Si": 20, "O_O_bonds": 0}, "structure_from_the_learned_potentials": {"cell_angstrom": [10.5, 10.5, 30.0], "elements": "O O Si O Si Si Si O O O O Si O O O O O O O Si O Si O Si O Si Si O O Si O Si O O O O O Si O O Si O Si Si O O Si O O O O Si Si O O O Si O Si O O O O O O O O Si O Si Si O O O O O Hf O O Hf Hf Hf O O Hf O O O O O Hf O O Hf Hf Hf Hf O O O O O Hf O Hf O O O Hf O O O O O O O Hf Hf Hf Hf Hf O Hf Hf O O O O O O Hf O O Hf O O O Hf O O Hf O O O O O Ge O O O O Ge O O O Ca Ge Ca Ge O O O O Ge Ge O", "tags": "1010111001001001011010101001001001000011101110100000010011100111011000101121211111112112222112121211112112212112222211111121211111112111122111111111111111111111111111", "positions_angstrom": [[3.381, 1.636, 10.397], [4.858, 1.587, 7.935], [5.115, 7.024, 9.754], [4.294, 5.002, 7.013], [2.726, 9.988, 16.873], [3.392, 0.671, 11.739], [1.809, 4.149, 14.591], [9.667, 4.363, 6.418], [8.791, 8.791, 8.561], [3.1, 9.574, 18.414], [9.619, 6.216, 8.081], [8.195, 3.984, 7.038], [4.764, 6.058, 11.029], [8.882, 0.385, 5.466], [7.023, 5.058, 6.682], [9.806, 4.588, 10.726], [2.601, 3.229, 6.202], [4.354, 9.967, 11.266], [8.256, 2.498, 11.055], [2.325, 1.642, 6.303], [5.841, 8.731, 12.918], [7.65, 1.052, 6.312], [1.866, 0.234, 12.039], [9.894, 7.629, 8.817], [8.452, 7.99, 13.075], [5.708, 5.776, 7.27], [1.197, 8.036, 6.542], [0.737, 1.241, 14.465], [0.794, 8.129, 8.139], [0.125, 5.529, 6.987], [6.01, 8.263, 10.296], [8.999, 10.402, 8.567], [2.305, 1.253, 7.906], [2.425, 2.944, 15.562], [0.942, 1.291, 5.56], [7.701, 0.554, 7.864], [5.988, 5.991, 8.858], [3.509, 1.893, 8.812], [5.166, 3.763, 11.99], [7.023, 0.045, 11.309], [5.951, 5.162, 11.762], [0.524, 9.231, 5.689], [5.859, 9.41, 11.45], [6.964, 8.566, 16.523], [1.18, 0.013, 16.966], [8.339, 3.732, 8.635], [3.354, 2.389, 16.8], [3.242, 3.494, 8.822], [4.696, 9.592, 7.378], [5.389, 7.23, 6.608], [7.774, 2.646, 6.259], [4.857, 0.524, 6.677], [4.173, 8.086, 7.286], [7.248, 4.88, 10.859], [3.883, 7.493, 8.78], [3.593, 0.827, 5.694], [8.417, 3.927, 10.255], [6.762, 7.454, 15.334], [0.192, 5.958, 11.068], [1.544, 5.079, 7.647], [6.196, 0.616, 5.779], [9.442, 0.69, 12.57], [6.377, 5.925, 13.121], [9.967, 7.284, 10.391], [0.556, 6.672, 5.921], [9.296, 0.382, 10.05], [1.664, 5.772, 10.589], [10.387, 0.167, 6.046], [2.803, 8.039, 6.425], [2.924, 4.26, 7.417], [8.422, 0.884, 11.302], [10.269, 0.291, 7.657], [2.55, 2.688, 21.84], [8.408, 0.886, 21.663], [6.035, 4.444, 22.71], [8.025, 4.579, 15.206], [1.761, 6.19, 23.687], [5.179, 4.65, 19.706], [8.105, 0.318, 18.133], [1.477, 6.008, 19.868], [6.224, 4.191, 16.099], [9.151, 0.997, 19.678], [7.752, 7.773, 17.734], [8.484, 8.006, 21.678], [9.446, 0.942, 23.464], [7.423, 6.288, 20.006], [10.086, 9.515, 19.49], [6.034, 0.944, 22.717], [8.232, 2.691, 23.811], [3.09, 7.942, 23.648], [6.923, 6.196, 22.092], [1.867, 3.808, 13.072], [5.0, 3.598, 14.669], [1.761, 9.688, 23.69], [3.847, 7.883, 21.689], [6.924, 2.693, 22.092], [0.522, 1.824, 16.486], [8.23, 6.186, 23.807], [4.743, 7.629, 19.533], [7.054, 4.539, 18.008], [9.125, 1.713, 15.805], [4.85, 9.706, 21.189], [9.448, 4.442, 23.452], [2.409, 5.576, 15.085], [5.89, 2.89, 18.933], [3.086, 0.94, 23.638], [0.009, 2.684, 22.748], [9.918, 6.816, 15.322], [6.924, 9.694, 22.095], [8.433, 4.519, 21.657], [2.449, 6.072, 21.792], [8.229, 9.688, 23.818], [0.008, 6.189, 22.751], [0.008, 9.688, 22.76], [6.033, 7.944, 22.719], [0.721, 4.437, 24.524], [3.971, 4.432, 21.686], [3.956, 0.987, 21.812], [3.172, 6.729, 16.465], [8.885, 4.726, 19.472], [1.575, 2.66, 19.836], [2.914, 8.652, 15.982], [9.446, 7.942, 23.46], [8.676, 8.105, 19.582], [3.088, 4.444, 23.636], [5.039, 5.914, 16.794], [0.22, 4.198, 20.09], [2.093, 7.943, 20.308], [0.512, 8.912, 13.653], [2.933, 1.019, 20.02], [5.811, 6.178, 18.719], [0.491, 1.069, 20.557], [0.72, 0.942, 24.534], [5.208, 9.612, 19.052], [7.101, 9.409, 20.048], [6.667, 2.272, 16.765], [10.173, 2.155, 18.368], [1.76, 2.689, 23.685], [0.719, 7.936, 24.532], [5.393, 1.026, 18.912], [1.638, 9.892, 19.954], [0.028, 6.166, 12.697], [6.995, 2.003, 13.506], [2.476, 9.815, 21.84], [4.536, 3.323, 17.321], [3.63, 0.814, 16.444], [0.546, 0.106, 13.211], [5.081, 2.627, 21.068], [9.655, 4.972, 17.587], [2.734, 4.365, 19.967], [0.206, 4.003, 15.196], [5.407, 2.568, 13.329], [9.978, 6.56, 19.672], [2.129, 6.304, 17.992], [4.082, 1.47, 12.958], [2.92, 4.191, 11.21], [6.874, 7.534, 13.618], [9.066, 2.747, 13.792], [9.526, 5.198, 15.914], [7.538, 9.889, 15.741], [2.118, 2.456, 17.867], [7.712, 2.742, 19.945], [5.56, 8.945, 17.202], [7.778, 0.94, 16.566], [10.011, 7.486, 13.691], [4.889, 6.212, 21.624]]}, "structure_after_r2SCAN": {"cell_angstrom": [10.5, 10.5, 30.0], "elements": "O O Si O Si Si Si O O O O Si O O O O O O O Si O Si O Si O Si Si O O Si O Si O O O O O Si O O Si O Si Si O O Si O O O O Si Si O O O Si O Si O O O O O O O O Si O Si Si O O O O O Hf O O Hf Hf Hf O O Hf O O O O O Hf O O Hf Hf Hf Hf O O O O O Hf O Hf O O O Hf O O O O O O O Hf Hf Hf Hf Hf O Hf Hf O O O O O O Hf O O Hf O O O Hf O O Hf O O O O O Ge O O O O Ge O O O Ca Ge Ca Ge O O O O Ge Ge O", "tags": "1010111001001001011010101001001001000011101110100000010011100111011000101121211111112112222112121211112112212112222211111121211111112111122111111111111111111111111111", "positions_angstrom": [[3.356, 1.611, 10.39], [4.858, 1.587, 7.935], [5.11, 7.017, 9.761], [4.294, 5.002, 7.013], [2.622, 9.93, 16.956], [3.378, 0.663, 11.753], [1.754, 4.094, 14.668], [9.667, 4.363, 6.418], [8.791, 8.791, 8.561], [2.979, 9.523, 18.502], [9.619, 6.216, 8.081], [8.195, 3.984, 7.038], [4.754, 6.048, 11.027], [8.882, 0.385, 5.466], [7.023, 5.058, 6.682], [9.783, 4.601, 10.719], [2.601, 3.229, 6.202], [4.355, 9.968, 11.286], [8.25, 2.482, 11.031], [2.325, 1.642, 6.303], [5.84, 8.716, 12.929], [7.65, 1.052, 6.312], [1.861, 0.222, 12.082], [9.894, 7.629, 8.817], [8.436, 7.999, 13.168], [5.708, 5.776, 7.27], [1.197, 8.036, 6.542], [0.652, 1.218, 14.498], [0.794, 8.129, 8.139], [0.125, 5.529, 6.987], [5.998, 8.257, 10.304], [8.999, 10.402, 8.567], [2.305, 1.253, 7.906], [2.389, 2.881, 15.602], [0.942, 1.291, 5.56], [7.701, 0.554, 7.864], [5.988, 5.991, 8.858], [3.509, 1.893, 8.812], [5.144, 3.773, 12.025], [7.022, 0.022, 11.292], [5.94, 5.158, 11.768], [0.524, 9.231, 5.689], [5.856, 9.399, 11.465], [6.849, 8.499, 16.602], [1.074, -0.048, 17.024], [8.339, 3.732, 8.635], [3.278, 2.333, 16.871], [3.242, 3.494, 8.822], [4.696, 9.592, 7.378], [5.389, 7.23, 6.608], [7.774, 2.646, 6.259], [4.857, 0.524, 6.677], [4.173, 8.086, 7.286], [7.215, 4.852, 10.843], [3.883, 7.493, 8.78], [3.593, 0.827, 5.694], [8.406, 3.919, 10.259], [6.661, 7.408, 15.381], [0.176, 5.955, 11.088], [1.544, 5.079, 7.647], [6.196, 0.616, 5.779], [9.432, 0.662, 12.566], [6.393, 5.927, 13.109], [9.981, 7.288, 10.389], [0.556, 6.672, 5.921], [9.293, 0.38, 10.047], [1.653, 5.747, 10.626], [10.387, 0.167, 6.046], [2.803, 8.039, 6.425], [2.924, 4.26, 7.417], [8.413, 0.875, 11.306], [10.269, 0.291, 7.657], [2.431, 2.644, 21.923], [8.271, 0.837, 21.742], [5.906, 4.4, 22.79], [7.972, 4.532, 15.281], [1.631, 6.146, 23.767], [5.063, 4.612, 19.781], [8.02, 0.252, 18.226], [1.356, 5.972, 19.952], [6.164, 4.17, 16.196], [9.05, 0.97, 19.77], [7.678, 7.72, 17.787], [8.362, 7.967, 21.754], [9.316, 0.897, 23.545], [7.298, 6.272, 20.089], [9.965, 9.487, 19.604], [5.904, 0.899, 22.797], [8.102, 2.647, 23.891], [2.961, 7.898, 23.728], [6.794, 6.152, 22.172], [1.82, 3.794, 13.136], [5.015, 3.559, 14.708], [1.631, 9.643, 23.77], [3.729, 7.833, 21.777], [6.795, 2.648, 22.172], [0.441, 1.768, 16.572], [8.1, 6.142, 23.887], [4.617, 7.58, 19.654], [6.963, 4.518, 18.101], [9.052, 1.596, 15.88], [4.724, 9.669, 21.267], [9.318, 4.398, 23.532], [2.332, 5.522, 15.178], [5.786, 2.848, 19.024], [2.957, 0.895, 23.718], [-0.12, 2.639, 22.828], [9.889, 6.767, 15.36], [6.794, 9.649, 22.175], [8.3, 4.484, 21.73], [2.328, 6.027, 21.872], [8.1, 9.643, 23.898], [-0.121, 6.145, 22.831], [-0.122, 9.643, 22.84], [5.904, 7.899, 22.799], [0.591, 4.392, 24.604], [3.843, 4.39, 21.776], [3.824, 0.946, 21.898], [3.086, 6.686, 16.55], [8.774, 4.71, 19.541], [1.472, 2.623, 19.908], [2.818, 8.602, 16.057], [9.316, 7.898, 23.54], [8.558, 8.076, 19.656], [2.959, 4.399, 23.716], [4.941, 5.87, 16.877], [0.093, 4.152, 20.156], [1.938, 7.905, 20.4], [0.507, 8.878, 13.657], [2.813, 0.978, 20.088], [5.685, 6.15, 18.812], [0.371, 1.046, 20.66], [0.591, 0.898, 24.614], [5.082, 9.572, 19.146], [6.968, 9.354, 20.122], [6.629, 2.253, 16.846], [10.09, 2.095, 18.432], [1.63, 2.644, 23.765], [0.59, 7.892, 24.612], [5.279, 0.982, 18.965], [1.51, 9.849, 20.047], [-0.018, 6.158, 12.71], [6.983, 1.963, 13.442], [2.359, 9.779, 21.924], [4.467, 3.267, 17.377], [3.534, 0.751, 16.531], [0.524, 0.079, 13.242], [4.964, 2.579, 21.134], [9.586, 4.94, 17.65], [2.613, 4.321, 20.047], [0.152, 3.944, 15.271], [5.404, 2.563, 13.351], [9.857, 6.527, 19.736], [2.067, 6.278, 18.091], [4.06, 1.493, 12.949], [2.886, 4.164, 11.29], [6.854, 7.526, 13.674], [9.041, 2.654, 13.891], [9.474, 5.16, 15.975], [7.374, 9.847, 15.831], [2.034, 2.424, 17.926], [7.605, 2.693, 20.023], [5.444, 8.818, 17.319], [7.685, 0.878, 16.666], [9.996, 7.458, 13.74], [4.762, 6.16, 21.724]]}, "run_times": ["melt and quench of 2 cells with the learned potential PET-MAD, 64 runs (166 atoms): 2,285 to 4,811 s each on 4 vCPUs (AMD EPYC, Intel Xeon).", "r²SCAN relaxation, 128 runs (166 atoms): 95 to 694 s each on 16 vCPUs (AMD EPYC, Intel Xeon).", "HSE06 single point, 4 runs (166 atoms): 393 to 558 s each on 16 vCPUs (AMD EPYC)."]}